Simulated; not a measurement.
{"formula": "YFe(AsO4)2", "space_group": "I-4m2", "property": "dielectric response", "method": {"name": "r²SCAN+U (U = 2.5 eV on Fe) finite displacements for the vibrations and the Born charges, by forces and Berry phases, and HSE06 perturbation theory for the electronic permittivity, at 0 K, in its magnetic order and averaged over that order's domains", "program": "dft", "known_error": "In our tests of this method on magnetic insulators in which HSE06 gave a value, most of them with a U, the electronic permittivity was typically 5% from the measured one (12 crystals, whose mean errors reached 10%), and the static one typically 7% (15, many measured at room temperature, whose mean errors reached 21%)."}, "notes": ["Perturbation theory here doesn't take r²SCAN with spin, so the electronic permittivity is HSE06's, on the same structure.", "The indices and the reflectance, at normal incidence, hold well below the gap and above the vibrations, and the polarisability is by Clausius and Mossotti's relation. A single permittivity is a mean over directions, and the single index and the reflectance follow from the mean electronic permittivity. The principal indices are listed lowest first, and the birefringence is their spread.", "Tensors have x along a and y in the plane of a and b, and a Born tensor is that of the atom at its site's listed position, with a row for each direction of the field. An element's sites are numbered in the structure's order.", "The listed frequencies are harmonic, at Γ and transverse, with each degenerate set given once. Stability away from Γ wasn't calculated.", "The static permittivity is for a cell that keeps its shape, so it leaves out any part from a piezoelectric strain.", "The remaining notes are on the crystal's structure and ground state.", "In our tests on oxides, the gap in r²SCAN with a U missed measured ones by 0.5 eV on average, and was about as often too wide as too narrow.", "r²SCAN+U can choose the wrong magnetic order, or give one to a crystal that really has none."], "structure": {"cell": {"a": 6.857, "c": 6.149}, "sites": [["Y", "2a", 0, 0, 0], ["Fe", "2c", 0, 0.5, 0.25], ["As", "2b", 0, 0, 0.5], ["As", "2d", 0, 0.5, 0.75], ["O", "8i", 0.1902, 0, 0.6765], ["O", "8i", 0.3214, 0, 0.0631]], "relaxed_in": "r²SCAN+U (U = 2.5 eV on Fe)", "starting_structure": "a calculated one from the Alexandria database"}, "values": {"static_permittivity": 28.4, "electronic_permittivity": 3.99, "ionic_permittivity": 24.4, "refractive_index": 2.0, "principal_refractive_indices": [1.928, 1.928, 2.129], "birefringence": 0.202, "reflectance_below_the_gap": 0.111, "electronic_polarisability_Å3_per_formula_unit": 17.2, "static_permittivity_tensor": [[21.1, 0, 0], [0, 21.1, 0], [0, 0, 43.1]], "electronic_permittivity_tensor": [[3.72, 0, 0], [0, 3.72, 0], [0, 0, 4.53]], "born_charges_e": [{"site": "Y", "mean": 3.98, "tensor": [[4.13, 0, 0], [0, 4.13, 0], [0, 0, 3.68]]}, {"site": "Fe", "mean": 4.41, "tensor": [[4.26, 0, 0], [0, 4.26, 0], [0, 0, 4.72]]}, {"site": "As1", "mean": 4.08, "tensor": [[3.81, 0, 0], [0, 3.81, 0], [0, 0, 4.61]]}, {"site": "As2", "mean": 3.77, "tensor": [[2.96, 0, 0], [0, 2.96, 0], [0, 0, 5.4]]}, {"site": "O1", "mean": -2.08, "tensor": [[-2.98, 0, -0.74], [0, -1.11, 0], [-0.47, 0, -2.14]]}, {"site": "O2", "mean": -1.98, "tensor": [[-2.45, 0, -0.36], [0, -1.04, 0], [-0.31, 0, -2.46]]}], "infrared_active_frequencies_cm-1": [96, 107, 137, 159, 200, 262, 303, 305, 313, 434, 438, 514, 748, 793, 841, 927], "permittivity_that_each_adds": [10.6, 6.09, 0.11, 3.21, 1.05, 0.62, 0.49, 0.38, 0.44, 0.03, 0.42, 0.01, 0.61, 0.18, 0.11, 0.08], "other_optical_frequencies_cm-1": [74, 205, 207, 339, 387, 487, 824, 930], "highest_polar_longitudinal_frequency_cm-1": 970}, "ground_state": {"method": "r²SCAN+U", "program": "dft", "energy_above_hull_meV_per_atom": 95, "magnetic_order": "antiferromagnetic"}, "notes_on_the_results": {"notes": ["Of the 24.4 that the ions add to the mean permittivity, 10.6 comes from the vibration at 96 cm⁻¹ (kinetic energy 79% Fe and 13% O), 6.09 from that at 107 cm⁻¹ (50% O and 46% Fe) and 3.21 from that at 159 cm⁻¹ (49% O, 31% Fe and 12% As). The polar vibrations' mean frequency, weighted by what each adds and taken over inverse squares, is 114 cm⁻¹.", "The lowest optical vibration's kinetic energy is 100% O, and the highest one's 100% O.", "For comparison, the crystal was relaxed again and calculated wholly in PBEsol, with a U of 3.5 eV on Fe. Its volume there is 0.1% smaller. Its gap on the k-mesh is then 1.95 eV. That gives a mean electronic permittivity of 5.01 and a static one of 26.8, with the lowest vibration at 64 cm⁻¹. That relaxation, and any run in PBEsol with phonons or Berry phases, count in this record's times, but not in its values."]}, "run_times": {"this_property": ["r²SCAN+U finite-difference Γ-point phonons with their ground state (24 atoms, 48 k-points, spin-polarised): 9.0 min on 16 vCPUs (Intel Xeon).", "r²SCAN+U single point with Berry-phase polarisation, 21 runs (24 atoms, 75 k-points, spin-polarised): 12 to 71 s each on 16 vCPUs, summing to 10 min.", "HSE06 single point (24 atoms, 18 k-points, spin-polarised): 45 s on 16 vCPUs (Intel Xeon).", "HSE06 DFPT permittivity and Born charges with their ground state (24 atoms, 18 k-points, further k-points of its own for the field's response, spin-polarised): 5.0 min on 32 vCPUs (Intel Xeon).", "PBEsol+U single point (24 atoms, 32 k-points, spin-polarised): 23 s on 4 vCPUs (Intel Xeon).", "PBEsol+U single point (24 atoms, 144 k-points, spin-polarised): 24 s on 16 vCPUs (Intel Xeon).", "PBEsol+U relaxation (24 atoms, 32 k-points, spin-polarised, 6 steps): 17 s on 16 vCPUs (Intel Xeon).", "PBEsol+U single point with band energies, 2 runs (24 atoms, 144 k-points, spin-polarised): 35 s (bands at 18 k-points) and 68 s (bands at 58 k-points) on 16 vCPUs (Intel Xeon).", "PBEsol+U DFPT Γ-point phonons, permittivity and Born charges with their ground state (24 atoms, 48 k-points, further k-points of its own for the field's response, spin-polarised): 1.9 min on 16 vCPUs (AMD EPYC).", "Together these used 9.1 vCPU-hours."]}}